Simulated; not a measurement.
{"formula": "Ba2InTaO6", "space_group": "Fm-3m", "property": "point defect", "of": {"defect": "In on Ba's site"}, "method": {"name": "HSE06 supercell at one k-point, with the atoms held where r²SCAN left them after a search in PBEsol, and corrected for its size", "program": "VASP 6.6.1, with our DFT code for the band gap and the permittivities, and pydefect 0.10.1 for the correction"}, "notes": ["Only the nearest neighbours are listed, so longer bonds may be left out.", "The remaining notes are on the crystal's structure and ground state.", "In a wide-gap oxide of Ti, V, Nb, Ta, Mo or W, the gap in r²SCAN is typically 0 to 15% below the measured edge of absorption, by our tests."], "caution": "Some of these results are doubtful; see the notes after them.", "structure": {"cell": {"a": 8.305}, "sites": [["Ba", "8c", 0.25, 0.25, 0.25], ["In", "4a", 0, 0, 0], ["Ta", "4b", 0.5, 0.5, 0.5], ["O", "24e", 0.2604, 0, 0]], "relaxed_in": "r²SCAN", "starting_structure": "a calculated one from the Materials Project"}, "values": {"host_band_gap_eV": 5.88, "stable_charges": [1, -1, -3], "further_charges_may_be_stable": true, "transition_levels": [{"charges": "+1/-1", "above_valence_band_eV": 2.4, "below_conduction_band_eV": 3.48}, {"charges": "-1/-3", "above_valence_band_eV": 5.15, "below_conduction_band_eV": 0.73}]}, "ground_state": {"method": "r²SCAN", "program": "our DFT code", "energy_above_hull_meV_per_atom": 0, "magnetic_order": "none"}, "notes_on_the_results": {"notes": ["Charges from +1 to −3 were calculated, in a supercell of 60 atoms whose images lie 10.2 Å apart. There, at one mean-value k-point, away from Γ, VASP relaxed 17 defect structures with PBEsol, and then, with r²SCAN, the best at each charge that the defect held. A relaxation stops, often at its first step in the second functional, once it is predicted to gain under 4 meV more in the first or 8 meV in the second, and that gain is counted. One that runs out of steps may have up to 50 meV left. The size correction (after Kumagai and Oba) uses a static permittivity of 26.", "VASP then ran HSE06 on five of the defect's structures and on the perfect cell, with the atoms held. Those are the states that were stable in r²SCAN or might become so, and the hybrid hasn't tested any other charge. The valence-band top is the perfect cell's highest level, moved by r²SCAN's step from its k-point to the true top, and the gap of 5.9 eV is HSE06's by our DFT code. These values leave out spin–orbit coupling, which narrows the ground state's gap by 0.05 eV.", "As the Fermi level rises through the gap, the defect's charge goes from +1 to −1, then −3. (+1/−1) lies 2.40 eV above the valence-band top and 3.48 eV below the conduction-band bottom. It takes more than one electron at once, but there the charge 0 lies 0.05 eV higher, so near that a negative U isn't shown. (−1/−3) lies 5.15 eV above the valence-band top and 0.73 eV below the conduction-band bottom. It takes more than one electron at once (negative U), and there the charge −2 lies 0.38 eV higher.", "Counting from the valence-band top, the study from r²SCAN's energies, in the same gap, has (+1/−1) at 2.44 eV; (−1/−3) at 5.20 eV.", "At a charge of +1, it has 6 O at 2.32 to 2.35 Å, where Ba had 12 O at 2.94 Å (of which 6 O are now 3.26 to 3.59 Å away), and lies 0.6 Å off the site, and 3 O atoms have moved 0.7 Å towards the defect's site. At a charge of −1, it has 12 O at 2.96 to 3.05 Å, 4 In at 3.55 to 3.59 Å and 4 Ta at 3.57 to 3.61 Å, where Ba had 12 O at 2.94 Å, 4 In at 3.60 Å and 4 Ta at 3.60 Å. At a charge of −3, it has 11 O at 2.71 to 3.24 Å and 1 In at 3.07 Å, where Ba had 12 O at 2.94 Å (of which 1 O is now 3.32 Å away), and lies 0.3 Å off the site, and one O atom has moved 0.8 Å away from the defect's site.", "In the study in r²SCAN, the last electron at a charge of −3 is bound hardly more deeply, if at all, than one that traps itself in the perfect crystal, which gains 0.62 eV with its self-interaction avoided. So it may belong or pass to the host, and that charge may not be stable. In such a compound of Ta, HSE06's gap may be too wide as well as too narrow, and the levels' depths err with it."], "on_the_method": {"known_error": "This sort of defect wasn't checked systematically, but donors' levels deeper than 0.1 eV were 0.3 eV from measured ones on average, and anion vacancies' 0.5 eV."}}, "run_times": {"this_property": ["Our DFT code, HSE06 single point with band energies (10 atoms, 4×4×4 k-mesh, bands at 1 k-point): 33 s on 16 vCPUs (Intel Xeon).", "Our DFT code, r²SCAN single point with band energies (10 atoms, 5×5×5 k-mesh, bands at 4 k-points): 6 s on 4 vCPUs (Intel Xeon).", "Our DFT code, r²SCAN DFPT Γ-point phonons, permittivity and Born charges with their ground state (10 atoms, 4×4×4 k-mesh, further k-points of its own for the field's response): 30 s on 4 vCPUs (AMD EPYC).", "pydefect, finite-size charge corrections, 22 runs: 2 to 3 s each on 4 vCPUs, summing to 48 s.", "Its runs, timed or not, include those on the perfect crystal, and the semilocal search for the defect's structures."]}}